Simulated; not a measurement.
{"step": "SiH2I2* → SiHI2* + H*", "covered_by": "CO*, 6 in the cell, or 5.7 a nm²", "face": "δ-Ni₂Si(100)", "about": "Part of a network of reactions for the thermal atomic layer deposition of Ni2Si on itself. The slab was cut from the crystal at rev-vdW-DF2's lattice (a = 5.016, b = 3.715, c = 7.040 Å), and is 6.9 Å thick, with its lowest 44% of atoms held and Ni outermost. In rev-vdW-DF2 it had the lowest surface energy, by only 1 to 3%, of 57 endings of 9 low-index faces that aren't polar, each in its smallest cell, at chemical potentials midway between those of the film's equilibria with its two neighbouring solids. In rev-vdW-DF2's tests of this slab with Cl, CO and an adatom, a finer k-mesh than the energies' moved an energy of adsorption by up to 0.007 eV (0.5%), a wider cell (where the site was the same) by 0.009 eV (0.7%), and more held layers by 0.07 eV (5.0%), where the percentages are of those energies' mean size. The film is taken to be this form of the crystal, though it may grow in another, or be amorphous.", "method": "Plane-wave PAW DFT in our DFT code. rev-vdW-DF2 made the structures and vibrations, from starts that learned potentials proposed, and r²SCAN+rVV10, optB88-vdW and RPBE are single points on those structures. optB88-vdW is close kin to rev-vdW-DF2, so their agreement shows little. RPBE has no dispersion, so it binds large fragments too weakly, to the slab and to each other. A star marks what is adsorbed. Energies are electronic, with no zero-point energy unless they say so. PET-MAD ran with D3 dispersion. The slab is Ni48Si24, with its lowest 32 atoms held, in a cell of 1.05 nm² by 25 Å, with a dipole correction. Its k-mesh is 2×2 shifted for structures and 3×3 for energies, which are extrapolated from a Gaussian smearing of 0.2 eV. Each energy had a search for lower electronic states. rev-vdW-DF2's also tested for a magnet, and the other methods have spin only where it found one. In a bond or a structure the slab's atoms are marked (s) and the layer's (l), and z is from the slab's highest atom under the layer alone. Atoms count as bonded within 1.22 times the sum of their covalent radii plus 0.1 Å, and hollows of different stacking aren't told apart. Wavenumbers are with the slab held still, so by the reduced mass the stretch of a bond to one of its atoms is too low, by up to about half where that atom is much the lighter. The layer is held still too, so the stretch of a heavy atom's bond to one of its light atoms can be several times too low. The layer's copies are spectators, and whatever the equation names is added to them. Every structure has that same count, which stay whole on the slab but are arranged anew, and its energy is taken against the layer alone, as its own search arranged it, which needn't be the lowest way. What is added can squeeze the spectators into the rest of a small cell, which can cost more than on a wide face at this coverage. Only a metal atom that is added, bare or in a complex, may bond to spectators, and not if one of its ligands is their like. Any other bond to one counts as another species, and so as another step. Whether such a layer would form, or last at a process's temperature, isn't tested here. Each reactant and product is at its lowest found, in a cell of its own with the whole layer. But SiH2I2* was sought by landing the free molecule, so a lower form may lie behind a barrier. A path may pass through such a form, and the values still count from the given one.", "the_layer_alone_in_rev-vdW-DF2": {"copies_by_their_bonds": {"C to 1 Ni": 6}}, "search": "The learned potential PET-MAD began 18 scans and 40 guesses with the bonds half made, tried tops in 64 further arrangements of the spectators, and refined the lowest. DFT tried 2 of its lowest paths, and a lower one may exist. Moves between sites, of the spectators too, are taken to be faster than the step.", "known_errors": ["Against 15 barriers of small molecules on Ru, Rh, Ir and NiAl, derived from measurements (three are those of functionals that match molecular beams, one of them RPBE), the mean absolute error was 0.41 eV (46% of the mean size) in rev-vdW-DF2, 0.50 (55%) in r²SCAN+rVV10, 0.35 (39%) in optB88-vdW and 0.16 (18%) in RPBE. On average rev-vdW-DF2 put the 7 from the gas 0.56 eV (77%) too low, the 5 splittings on the surface 0.29 eV (31%) too low and the 3 recombinations 0.28 eV (22%) too high. In rev-vdW-DF2, 29 differences between them of over 0.2 eV (0.87 on average) were 58% off, and 86% had the right sign. So rev-vdW-DF2 missed our pass mark (0.2 eV and 25%, with differences under 50% off and 85% right in sign). RPBE met it. Trends between faces are barely tested. No measured case had a halogen, a precursor or a large ligand, or was on Mo or a silicide.", "That check is of clean faces. Among spectators only two values were checked, water's binding among O on Ru and CO's barrier to burning among O on Rh (with 0.44 of a layer, against the measured 0.5), and the mean absolute error was 0.18 eV (20% of the mean size) in rev-vdW-DF2, 0.33 (37%) in r²SCAN+rVV10, 0.18 (21%) in optB88-vdW and 0.27 (30%) in RPBE. These are too few for a pass.", "A lower arrangement may exist. A fragment that is no step's reactant has seldom had such a start.", "Of 161 random states and tops on covered faces, a search twice as long from another seed found one lower by over 0.1 eV for 29 (18%), by 1.12 eV at most, and only a higher one for 25. It found one for 1 of the 2 that had none.", "In 14 random cases with no spin in the narrower cells, VASP's r²SCAN+rVV10 gave the saddles' heights over their two ends within 0.008 eV of this program's on average (1.0% of their mean size), and 0.04 eV at worst."], "outcome": "In DFT a rough band between a minimum of the reactants and one of the products showed no saddle above both, so the top is the highest minimum on it.", "top_above_the_reactants_eV": {"covered": {"rev-vdW-DF2": 0.0, "r²SCAN+rVV10": 0.0, "optB88-vdW": 0.0, "RPBE": 0.01, "range": "0.01 eV, of values near zero (0.00 eV without RPBE)"}, "clean": {"rev-vdW-DF2": 0.17, "r²SCAN+rVV10": 0.1, "optB88-vdW": 0.24, "RPBE": -0.07}}, "top_above_the_free_molecule_eV": {"covered": {"rev-vdW-DF2": -1.65, "r²SCAN+rVV10": -1.92, "optB88-vdW": -1.66, "RPBE": -0.08, "range": "1.84 eV, 139% of their mean size (0.27 eV without RPBE)", "signs": "agree"}, "clean": {"rev-vdW-DF2": -2.46, "r²SCAN+rVV10": -2.76, "optB88-vdW": -2.28, "RPBE": -1.42}}, "top_above_the_products_eV": {"covered": {"rev-vdW-DF2": 0.29, "r²SCAN+rVV10": 0.38, "optB88-vdW": 0.22, "RPBE": 0.17, "range": "0.21 eV, 79% of their mean size (0.16 eV without RPBE)"}, "clean": {"rev-vdW-DF2": 0.45, "r²SCAN+rVV10": 0.55, "optB88-vdW": 0.4, "RPBE": 0.3}}, "reaction_energy_eV": {"covered": {"rev-vdW-DF2": -0.29, "r²SCAN+rVV10": -0.39, "optB88-vdW": -0.22, "RPBE": -0.16, "range": "0.23 eV, 87% of their mean size (0.17 eV without RPBE)", "signs": "agree"}}, "rise_of_the_top_from_the_clean_face_eV": {"rev-vdW-DF2": 0.81, "r²SCAN+rVV10": 0.84, "optB88-vdW": 0.62, "RPBE": 1.34, "range": "0.72 eV, 80% of their mean size (0.22 eV without RPBE)", "signs": "agree"}, "entrance": "PET-MAD pressed the molecule through the layer onto the slab and lifted it off in several ways, and DFT relaxed only the highest point of the lowest one or two, with the height of its centre held and springs that keep its bonds from stretching far, which can raise it. A point whose layer then moved by over 0.8 Å is passed over, so the easiest way in may be lower. It lay 2.7 Å from the slab, and at -0.34 eV against the free molecule in rev-vdW-DF2. So no clear barrier over the gas was seen, but the potential may hide one further in. In rev-vdW-DF2 it takes 0.9 eV/Å to hold it there, so it's on a steep slope, and the top lies elsewhere. The layer moved by up to 0.6 Å in that relaxation, so a point further in may lie higher.", "rates": {"about": "By transition-state theory, at kT/h over the highest in free energy of the top and the two sides, with no tunnelling, diffusion or count of equivalent paths. Where two fragments meet, a constant is per site, and is to be multiplied by both coverages. The adsorbate's atoms vibrate harmonically on a rigid slab, with imaginary modes and those under 50 cm⁻¹ raised to that, which understates the entropy of what is loosely bound. They leave out the layer's own vibrations and the entropy of its arrangements.", "°C": [200, 300, 400], "forward": {"rev-vdW-DF2_zero_point_change_to_the_top_eV": 0.0, "rev-vdW-DF2_prefactor_over_the_top_at_300_°C_per_s": "1.2e+13", "log10_rate_constant_per_s": {"rev-vdW-DF2": [13.0, 13.0, 13.1], "r²SCAN+rVV10": [13.0, 13.1, 13.1], "optB88-vdW": [12.9, 13.0, 13.1], "RPBE": [12.9, 13.0, 13.1], "range": [0.1, 0.1, 0.0], "range_without_RPBE": [0.1, 0.1, 0.0]}}, "backward": {"rev-vdW-DF2_zero_point_change_to_the_top_eV": 0.0, "rev-vdW-DF2_prefactor_over_the_top_at_300_°C_per_s": "2.0e+13", "log10_rate_constant_per_s": {"rev-vdW-DF2": [10.1, 10.7, 11.2], "r²SCAN+rVV10": [9.1, 9.9, 10.5], "optB88-vdW": [10.8, 11.3, 11.7], "RPBE": [11.4, 11.8, 12.1], "range": [2.3, 1.9, 1.6], "range_without_RPBE": [1.7, 1.4, 1.2]}}, "from_the_gas": {"about": "Of an ideal gas that is trapped at every collision, and then either leaves or takes this step, on 15 sites a nm². It assumes a free way to where the path begins, which may be a ready hole in the layer, so the real chance may be orders of magnitude lower.", "collisions_per_site_and_s_at_10_Pa": [4800.0, 4400.0, 4000.0], "log10_chance_per_collision_if_the_way_in_is_free": {"rev-vdW-DF2": [0.0, 0.0, 0.0], "r²SCAN+rVV10": [0.0, 0.0, 0.0], "optB88-vdW": [0.0, 0.0, 0.0], "RPBE": [-4.1, -4.0, -3.9], "range": [4.1, 4.0, 3.9], "range_without_RPBE": [0.0, 0.0, 0.0]}}}, "in_rev-vdW-DF2": {"apart": {"SiH2I2*": "Si to 2 Ni; H to 1 Ni; I to 1 Ni", "H*": "H to 1 Ni and 1 Si", "SiHI2*": "I to 1 Ni (×2); Si to 3 Ni and 2 Si"}, "along_the_path": {"before": {"eV_against_the_top_on_the_structures_mesh": 0.0, "parting_Si2–H4_Å": 1.79, "bonded": "Si to 2 Ni; H to 1 Ni; I to 1 Ni"}, "top": {"eV_against_the_top_on_the_structures_mesh": 0.0, "parting_Si2–H4_Å": 1.79, "bonded": "Si to 2 Ni; H to 1 Ni; I to 1 Ni"}, "after": {"eV_against_the_top_on_the_structures_mesh": -0.03, "parting_Si2–H4_Å": 2.38, "bonded": "Si to 2 Ni; H to 1 Ni and 1 Si; I to 1 Ni"}}, "at_the_top": {"bonds_to_the_slab_Å": {"Si2–Ni(s)": [2.28, 2.31], "H4–Ni(s)": [1.55], "I5–Ni(s)": [2.52]}, "own_bonds_Å": {"I1–Si2": 2.47, "Si2–H3": 1.49, "Si2–H4": 1.79, "Si2–I5": 2.91}, "bader_charge_e": -0.01, "bader_charges_e": {"I1": -0.45, "Si2": 1.62, "H3": -0.62, "H4": -0.34, "I5": -0.22}, "work_function_eV": {"the_layer_alone": 5.7, "with_it": 5.57}, "wavenumbers_cm-1": "26 37 41 60 83 126 217 247 384 435 654 730 794 1655 2181", "to_the_nearest_spectators_Å": ["H3–C(l) 2.78", "I5–C(l) 3.47", "I1–C(l) 3.60"], "structure_Å": "I1 0.00 0.00 3.45; Si2 0.73 -1.57 1.69; H3 1.73 -2.44 2.37; H4 1.84 -0.36 0.98; I5 -1.35 -3.53 2.22; Ni(s) 1.19 -0.73 -0.38; Ni(s) -0.55 -2.55 0.05; C(l) 4.22 -3.13 1.33; C(l) -3.84 -5.80 1.36; C(l) -1.60 2.42 1.32"}}, "notes": ["Where a top lies below the reactants or the products, the barrier is only the rise to the higher of those."], "doubts": ["Some of these results are doubtful; see the notes after them."], "notes_on_the_results": {"doubts": ["On PET-MAD 19 of 56 starts of SiH2I2* broke up, so it may split where it reaches the slab, as most of those starts put it in a ready hole in the layer. Its state is only the lowest that stayed whole.", "In rev-vdW-DF2 2 of 5 starts of SiH2I2* on the clean face didn't stay as they were. The lowest of those became SiHI2* + H*, 0.02 eV below the given state, which may be short-lived.", "On PET-MAD 56 of 112 starts of SiH2I2* on the clean face broke up, so it may split as it lands. Its state is only the lowest that stayed whole.", "In rev-vdW-DF2 1 of 6 starts of SiHI2* on the clean face didn't stay as they were. The lowest of those became SiHI* + I*, 0.05 eV below the given state, which may be short-lived.", "Another path has a saddle in rev-vdW-DF2, at +0.24 eV from this top."]}, "run_times": ["a search for a fragment's layers with the learned potential PET-MAD (112 atoms): 4,357 s on 16 vCPUs (AMD EPYC).", "anneals by molecular dynamics, and relaxations with a learned potential, and not DFT (84 atoms): 110 s on one shared H100.", "relaxations with a learned potential, and not DFT (84 atoms): 2 s on one shared H100.", "rev-vdW-DF2 relaxation of a slab in our DFT code, 5 runs (84 atoms): 111 to 1,101 s each on 16 vCPUs (AMD EPYC, Intel Xeon).", "rev-vdW-DF2 single point on a slab in our DFT code, with a search for lower electronic states, 4 runs (84 to 89 atoms): 28 to 431 s each on 16 vCPUs (AMD EPYC).", "a search for a fragment's poses with the learned potential PET-MAD (77 atoms): 854 s on 16 vCPUs (Intel Xeon).", "a search for a step's saddles with the learned potential PET-MAD, 2 runs (77 to 89 atoms): 469 to 1,739 s each on 16 vCPUs (AMD EPYC).", "a search for a fragment's poses among spectators with the learned potential PET-MAD (89 atoms): 989 s on 16 vCPUs (AMD EPYC).", "rev-vdW-DF2 search for a saddle and its ends in our DFT code, with the learned potential PET-MAD choosing the steps (89 atoms): 1,201 s on 16 vCPUs (AMD EPYC).", "r²SCAN+rVV10 single point on a slab in our DFT code, with a search for lower electronic states, 2 runs (84 to 89 atoms): 256 to 424 s each on 16 vCPUs (Intel Xeon).", "optB88-vdW single point on a slab in our DFT code, with a search for lower electronic states, 2 runs (84 to 89 atoms): 109 to 115 s each on 16 vCPUs (Intel Xeon).", "RPBE single point on a slab in our DFT code, with a search for lower electronic states, 2 runs (84 to 89 atoms): 32 to 73 s each on 16 vCPUs (AMD EPYC, Intel Xeon).", "rev-vdW-DF2 force constants of an adsorbate by finite differences in our DFT code (89 atoms): 953 s on 16 vCPUs (Intel Xeon)."]}